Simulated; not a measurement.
{"film": "amorphous In–Ga–Sn–Zn oxide (In:Ga:Sn:Zn = 2:1:1:2)", "atoms_in_a_cell": {"In": 20, "Ga": 10, "Sn": 10, "Zn": 20, "O": 85}, "method": "Plane-wave PAW calculations in our DFT code, on periodic amorphous cells of 52 to 72 metal atoms, which a learned potential quenched and r²SCAN relaxed. The other methods are single points there, and the nuclei are at rest. DD-PBE0 has 1/ε∞ of exact exchange, and HISS is a double range-separated hybrid. DD-RSH-CAM has Thomas and Fermi's range here, counting any filled outer d shells, which isn't fitted to ε(q) as the published method's is. In the gaps that share is 0.259 and that range 1.29 Å⁻¹, while for ε∞ DD-PBE0's share is 1.11 over r²SCAN's ε∞ of the cell. The structures are from the one k-point (¼, ¼, ¼), and the levels and masses from a 2×2×2 mesh that includes Γ. Permittivities are by perturbation theory, with the field on a shifted 2×2×2 mesh in r²SCAN, and at that one k-point in DD-PBE0, which lowered a hybrid's ε∞ by 1% in a cell of InGaZnO₄. The middle of the smooth cutoff is at 540 eV, or 510 in the hybrids and 570 in TASK, and the ageing's trials were at 330.", "film's_making": "The film is modelled by 6 cubic and periodic cells of 145 atoms, with no surface and no hydrogen of their own. They're fully oxidised (In at +3, Ga at +3, Sn at +4, Zn at +2), so no cation dopes them, and they have no carriers. A learned potential cooled each from a melt, at 30 K/ps from 1,900 to 700 K, at no pressure. Its cations began mixed at random, and cells so small can't show whether they would separate. 1 more of this film's cells was dropped for beginning to crystallise. r²SCAN relaxed the cells to zero pressure, though a cube keeps a shear stress, mostly of 1 to 2 GPa, and aged them: it put a vacancy (neutral, and +2) or a proton at each O, or a hydride beside each metal atom, relaxed, undid that and relaxed again, and kept forms that were over 0.04 eV lower with no O–O or metal–metal bond. A wider search can still find lower ones. A sputtered or ALD film isn't made so, and its structure may differ.", "definitions": "The gap is from the highest filled level to the lowest empty one. The former is a localised tail state, so it isn't a Tauc gap. An edge's zero is the electrostatic potential within 0.5 Å of the O nuclei, less the free atom's, as a mean. It depends on the PAW datasets, so only changes between films in one method mean anything. Those aren't band offsets, since the zero moves with O's neighbours, as a core level does. The mass is the mean of three at the conduction band's minimum, with no carriers. The ions' part is harmonic and at fixed strain, and one soft mode can raise it greatly, so a film's is its cells' median. A metal atom is bonded to each O within 2.65 Å for In, 2.4 Å for Ga, 2.6 Å for Sn and 2.5 Å for Zn. The number of atoms that a state is spread over is the inverse of the sum of their shares' squares. Bragg strength is the mean of the three largest |⟨exp(ik·r)⟩|², and crystal-like atoms are counted by Steinhardt's q₆, each for the more ordered of the cations and the anions. A cell that passed 0.35 or 25% was dropped.", "known_errors": "The following tests are of the same methods in amorphous In–Ga–Zn oxides, and not in this film. In one cell of InGaZnO₄, Γ alone gave gaps within 0.05 eV (1.1%) of this mesh's in r²SCAN, TASK, HSE06, PBE0, DD-RSH-CAM and G₀W₀, and finer meshes raised r²SCAN's ε∞ by 0.4%. G₀W₀'s gap there, at Γ, was 21% wider from HSE06 than from r²SCAN. Before any ageing, eight cells of InGaZnO₄ that were three times as large had mean gaps at Γ 11 ± 4% narrower in r²SCAN and 7 ± 2% in HSE06 than eight of 168 atoms (with standard errors). So the gap isn't converged in size, probably since a larger cell holds a deeper tail state. In r²SCAN those cells were 1.3 ± 0.8% denser, and their mean bonds 0.1 to 0.2% longer. For ten cells drawn at random across the films, r²SCAN in VASP (at 600 eV, with its own PAW datasets) gave gaps at Γ 1.2 to 2.7% narrower than our DFT code's, and pressures of 0.8 to 1.1 GPa, which our DFT code's stiffnesses turn into 0.8 to 1.2% more volume. With harder datasets, at 750 eV and Γ alone, one of them had −0.6 GPa.", "lab_check": "Measured amorphous oxides with Sn, Si or Mg were compared with the nearest of our films, or with a mean of two. Films with W, Al, Hf or any other added cation weren't checked, nor were any masses, edges or permittivities. Four densities, of In–Si and In–Sn oxides, were 7.2% off in r²SCAN (root mean square), and their changes by 60% of the measured ones, which misses our bars of 5 and 50%. In–Si's three were 5 to 9% too high and In–Sn's 4% too low, but they were measured in different ways. With no bar set, ours were 16 and 21% denser than an ALD Sn–Zn oxide and SnO₂ from solution. The peaks of nine In–O, Sn–O and Zn–O bond lengths were 0.8% off (root mean square), within our bar of 2%. Against six measured gaps of oxides with Sn or Mg, HSE06's were 17 to 45% too narrow (31% on average), which misses our bar of 15%, r²SCAN's 63% and TASK's 36%, while DD-RSH-CAM's were on average 18% too wide. HISS's and DD-PBE0's were 12 and 15% off, either way (root mean squares). No method gave the changes from film to film better than guessing none, though the papers' ways of reading a gap differ by about as much as their films do. A measured gap is an extrapolated onset, which leaves out the tail states that set these.", "cell": 6, "structure_in_r²SCAN": {"cube's_side_Å": 12.2113, "positions_Å": ["In 1.158 11.770 4.134", "In 4.910 7.976 3.105", "In 7.951 4.764 10.178", "In 2.326 4.856 4.378", "In 2.686 0.432 9.506", "In 11.636 11.552 7.406", "In 9.067 5.376 1.512", "In 0.734 2.723 10.038", "In 7.404 10.206 3.020", "In 5.875 6.401 0.562", "In 6.010 4.713 3.801", "In 10.504 5.112 4.646", "In 10.591 8.072 2.978", "In 12.169 8.179 6.434", "In 10.228 3.163 8.118", "In 9.669 6.463 7.532", "In 11.053 0.221 10.428", "In 3.916 2.276 2.436", "In 10.857 10.778 1.117", "In 12.169 2.201 3.132", "Ga 10.816 5.208 10.846", "Ga 7.838 7.522 4.945", "Ga 8.546 0.635 7.152", "Ga 0.200 4.990 2.044", "Ga 2.403 10.720 6.946", "Ga 1.561 7.842 9.196", "Ga 1.705 7.819 3.907", "Ga 1.923 5.161 11.143", "Ga 10.490 9.064 9.369", "Ga 2.575 6.836 1.424", "Sn 5.947 1.155 5.004", "Sn 4.674 6.037 9.378", "Sn 4.571 3.288 10.814", "Sn 9.012 7.959 11.779", "Sn 5.001 0.260 11.690", "Sn 8.467 2.181 3.398", "Sn 1.476 2.175 6.667", "Sn 9.805 11.700 4.458", "Sn 1.413 0.432 0.801", "Sn 6.130 9.709 0.259", "Zn 4.650 9.698 8.728", "Zn 4.103 11.226 2.770", "Zn 7.066 10.986 9.791", "Zn 6.825 3.104 0.786", "Zn 4.593 10.301 5.446", "Zn 7.188 1.803 9.781", "Zn 3.308 7.465 6.709", "Zn 8.205 0.297 0.533", "Zn 4.420 3.790 6.997", "Zn 7.668 3.575 6.707", "Zn 3.514 8.437 11.069", "Zn 10.609 2.435 0.121", "Zn 7.376 10.177 6.569", "Zn 7.109 8.046 9.292", "Zn 12.076 8.113 12.063", "Zn 5.300 0.435 7.737", "Zn 0.816 5.161 7.173", "Zn 6.305 6.081 6.941", "Zn 1.642 9.637 1.410", "Zn 1.006 10.278 10.430", "O 10.241 1.453 3.991", "O 9.431 4.457 6.498", "O 6.854 4.849 1.765", "O 9.008 11.289 6.268", "O 10.113 0.334 0.066", "O 4.941 2.198 0.527", "O 7.787 1.786 5.851", "O 2.169 2.218 8.605", "O 7.754 6.270 11.762", "O 10.913 5.932 2.540", "O 1.911 8.081 0.149", "O 2.554 9.346 9.679", "O 4.709 5.303 11.343", "O 2.655 10.752 5.092", "O 0.294 1.505 11.723", "O 7.214 0.352 8.421", "O 4.781 8.222 0.182", "O 11.548 3.390 1.542", "O 10.348 9.484 11.641", "O 0.021 8.503 10.005", "O 1.960 2.003 1.946", "O 2.858 6.854 4.968", "O 5.117 11.307 1.097", "O 7.888 0.112 3.737", "O 5.237 9.965 3.688", "O 10.835 2.313 10.001", "O 4.531 0.719 3.641", "O 6.117 4.404 5.950", "O 7.444 9.117 11.083", "O 0.297 4.770 10.296", "O 11.545 6.092 6.271", "O 4.597 4.048 8.957", "O 9.909 5.134 9.209", "O 0.665 11.951 9.484", "O 6.570 8.486 1.893", "O 1.469 6.241 2.898", "O 6.493 2.609 3.621", "O 9.788 10.284 3.013", "O 4.273 6.283 1.984", "O 10.283 1.117 7.507", "O 0.817 9.848 7.389", "O 1.471 7.028 7.563", "O 5.923 11.612 6.031", "O 6.745 6.026 9.013", "O 2.271 11.326 2.227", "O 2.833 8.531 2.657", "O 0.040 3.385 7.482", "O 1.351 0.201 6.952", "O 4.738 1.398 9.979", "O 1.236 1.633 4.721", "O 0.601 10.908 0.018", "O 9.146 7.807 9.691", "O 10.761 6.715 11.825", "O 3.817 9.277 6.920", "O 2.619 6.475 10.038", "O 12.099 0.153 2.335", "O 7.841 7.151 6.757", "O 7.675 9.324 4.863", "O 6.246 6.759 4.292", "O 2.585 3.445 11.059", "O 6.661 3.313 11.041", "O 5.244 10.677 10.707", "O 10.514 8.395 7.591", "O 0.290 4.193 3.946", "O 9.005 4.131 3.447", "O 6.733 9.734 8.303", "O 0.109 8.463 4.410", "O 4.424 6.101 7.367", "O 2.424 3.991 6.325", "O 11.594 11.329 5.237", "O 3.741 11.504 8.165", "O 2.941 0.227 11.615", "O 1.498 5.421 0.661", "O 9.592 4.189 11.882", "O 10.407 10.904 9.076", "O 8.320 2.049 1.400", "O 9.526 7.050 4.490", "O 9.052 7.564 1.556", "O 4.020 3.958 3.614", "O 7.766 10.743 1.068", "O 4.991 7.971 9.629", "O 11.955 8.980 1.683", "O 7.047 0.399 11.179", "O 4.807 1.895 6.516", "O 8.088 3.126 8.636"], "greatest_shear_stress_from_being_held_cubic_GPa": 0.8}, "network_in_r²SCAN": {"percent_of_atoms_by_their_number_of_bonds": {"In": {"4": 5, "5": 40, "6": 55}, "Ga": {"4": 60, "5": 40}, "Sn": {"5": 20, "6": 80}, "Zn": {"4": 55, "5": 40, "6": 5}, "O": {"3": 45, "4": 55}}, "bonds'_quartiles_Å": {"In–O": [2.126, 2.173, 2.238], "Ga–O": [1.841, 1.871, 1.926], "Sn–O": [2.023, 2.068, 2.104], "Zn–O": [1.957, 1.999, 2.098]}, "percent_of_linked_polyhedra_that_share": {"a corner": 77, "an edge": 22, "a face": 1}, "radius_of_a_cell's_widest_void_to_the_nuclei_Å": 2.4, "Bragg_strength": 0.21, "percent_of_crystal-like_atoms": 2, "mean_Bader_charges_e": {"In": 1.94, "Ga": 1.94, "Sn": 2.52, "Zn": 1.32, "O": -1.29}}, "edge_states_in_HSE06": {"highest_filled": {"atoms_that_it_is_spread_over": 10, "percent_on": {"In": 1, "Ga": 0, "Sn": 1, "Zn": 13, "O": 84}}, "lowest_empty": {"atoms_that_it_is_spread_over": 126, "percent_on": {"In": 22, "Ga": 5, "Sn": 9, "Zn": 12, "O": 52}}}, "warnings_on_these_values": ["permittivities: soft_polar_mode", "DD-PBE0's ε∞: coarse_field_mesh"], "values": {"gap, in eV": {"r²SCAN": 0.88, "TASK": 1.75, "HSE06": 1.97, "HISS": 2.88, "DD-PBE0": 2.75, "DD-RSH-CAM": 3.57}, "valence edge against a reference at the O atoms, in eV": {"r²SCAN": -9.86, "TASK": -10.33, "HSE06": -10.68, "HISS": -11.7, "DD-PBE0": -11.16, "DD-RSH-CAM": -12.0}, "conduction edge against a reference at the O atoms, in eV": {"r²SCAN": -8.98, "TASK": -8.58, "HSE06": -8.72, "HISS": -8.81, "DD-PBE0": -8.41, "DD-RSH-CAM": -8.43}, "electron's effective mass, in m₀": {"r²SCAN": 0.218, "TASK": 0.271, "HSE06": 0.242}, "optical permittivity ε∞": {"r²SCAN": 4.27, "DD-PBE0": 3.81}, "ions' part of the static permittivity": {"r²SCAN": 10.4}, "density, in g/cm³": {"r²SCAN": 6.25}, "mean In–O bond, in Å": {"r²SCAN": 2.191}, "mean Ga–O bond, in Å": {"r²SCAN": 1.897}, "mean Sn–O bond, in Å": {"r²SCAN": 2.086}, "mean Zn–O bond, in Å": {"r²SCAN": 2.039}, "mean number of bonds of In": {"r²SCAN": 5.5}, "mean number of bonds of Ga": {"r²SCAN": 4.4}, "mean number of bonds of Sn": {"r²SCAN": 5.8}, "mean number of bonds of Zn": {"r²SCAN": 4.5}, "mean number of bonds of O": {"r²SCAN": 3.55}}, "ageing_in_r²SCAN": {"trials": 479, "distinct_lower_forms_found,_summed_over_their_rounds": 2, "lower_forms_taken": 1, "each_cell's_fall_in_energy_eV": [0.17], "like_trials_afterwards_at_random_sites": 24, "falls_of_over_0.04_eV_in_those": []}, "note_on_the_runs": "A run of the ageing, or of its test, holds up to about 50 relaxations, of which only the longest gives the steps and atoms below. A figure in a warning there is one run's.", "run_times": ["anneals by molecular dynamics, and relaxations with a learned potential, and not DFT, 3 runs (145 atoms): 117 to 770 s each on one shared H100.", "r²SCAN relaxation of the atoms and the volume, in our DFT code, 2 runs (145 atoms): 44 to 62 s each on 16 vCPUs (Intel Xeon).", "rough r²SCAN relaxations that age the cell, in our DFT code, 160 runs (144 to 146 atoms): 192 to 1,714 s each on 8 vCPUs (AMD EPYC, Intel Xeon).", "r²SCAN relaxations of the ageing's lower forms, in our DFT code (145 atoms): 47 s on 16 vCPUs (Intel Xeon).", "permittivities by perturbation theory, in r²SCAN and then DD-PBE0, in our DFT code (145 atoms): 65 s on one H100.", "single points in r²SCAN, TASK, HSE06, HISS, DD-PBE0, DD-RSH-CAM, with the search for lower states, in our DFT code (145 atoms): 161 s on one H100.", "effective masses by perturbation theory, in r²SCAN, TASK and HSE06, in our DFT code (145 atoms): 28 s on one H100.", "r²SCAN relaxations that test the cell's ageing, in our DFT code (146 atoms): 2,862 s on 16 vCPUs (Intel Xeon)."]}